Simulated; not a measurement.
{"material": "amorphous W₄₅B₃₂Ta₂₃", "nominal_atomic_percent": {"B": 32.0, "Ta": 23.0, "W": 45.0}, "how_its_cells_were_made": "The learned potential PET-MAD-S 1.6 cooled 6 melts of about 100 atoms (starting temperature 4500 K) at 120 K/ps, with its pressure corrected to DFT's, to 45% of their starting temperature, and then to 300 K in a few ps. VASP, in r²SCAN at one k-point, without spin, then relaxed each glass's atoms and volume at 0 K. So fast a quench leaves more disorder than a real glass has, and the composition may really crystallise or unmix.", "cell": "Number 5 of 6. One cell's values scatter about the glass's.", "atoms_in_the_cell": {"B": 31, "Ta": 23, "W": 44}, "structure": {"method": "A learned potential's quench, relaxed in r²SCAN by VASP.", "cubic_cell_side_angstrom": 10.978, "positions_angstrom": {"B": [[8.11, 3.65, 1.16], [4.23, 2.89, 10.13], [5.98, 10.85, 6.02], [3.25, 7.84, 2.21], [9.42, 5.24, 6.28], [8.34, 8.96, 3.55], [5.27, 4.51, 2.43], [8.02, 9.01, 0.33], [5.27, 4.8, 8.32], [0.51, 5.35, 10.68], [2.7, 0.46, 2.81], [4.4, 10.53, 6.82], [10.63, 1.12, 10.05], [3.72, 8.62, 3.82], [3.98, 5.84, 7.57], [5.58, 3.82, 6.87], [7.99, 10.6, 7.61], [10.8, 3.04, 4.32], [1.14, 8.01, 5.81], [10.8, 6.17, 1.13], [7.62, 2.6, 10.83], [3.2, 7.25, 8.45], [1.34, 3.89, 6.77], [8.94, 6.54, 8.95], [0.56, 0.88, 0.65], [1.4, 10.63, 1.79], [7.53, 7.0, 7.97], [2.53, 2.91, 9.94], [0.12, 9.44, 6.18], [3.84, 10.48, 10.6], [0.22, 6.32, 2.88]], "Ta": [[9.21, 4.85, 10.71], [10.77, 7.44, 10.19], [4.37, 9.97, 1.91], [5.36, 6.97, 9.09], [6.11, 4.4, 10.8], [8.07, 6.78, 4.75], [6.03, 9.01, 4.45], [10.89, 4.98, 8.37], [2.74, 5.34, 9.76], [6.17, 2.6, 8.85], [3.66, 8.03, 6.13], [9.91, 7.44, 7.01], [2.96, 8.22, 10.8], [10.26, 10.75, 8.06], [6.57, 2.55, 2.16], [10.17, 2.97, 6.53], [7.77, 4.76, 7.69], [9.98, 4.29, 2.44], [3.44, 4.73, 5.39], [1.32, 8.52, 8.15], [4.81, 6.46, 0.92], [10.09, 9.99, 0.15], [7.64, 1.68, 6.57]], "W": [[1.84, 6.17, 7.01], [8.97, 1.63, 3.84], [6.41, 0.86, 4.15], [1.55, 10.56, 9.98], [3.93, 10.83, 4.6], [6.0, 0.05, 8.33], [0.76, 1.67, 2.77], [2.09, 10.8, 6.81], [5.53, 1.1, 0.16], [1.02, 2.03, 8.31], [10.88, 0.66, 5.4], [3.57, 3.82, 1.07], [9.23, 2.66, 9.08], [6.41, 8.79, 7.1], [3.34, 3.53, 7.81], [8.49, 4.02, 4.66], [5.86, 6.19, 6.28], [3.58, 1.1, 8.89], [7.33, 5.38, 2.29], [10.44, 8.09, 4.26], [1.61, 9.81, 4.15], [6.73, 8.06, 2.09], [4.89, 6.52, 3.62], [3.87, 9.38, 8.59], [2.02, 6.02, 1.32], [9.41, 1.79, 1.04], [4.66, 1.86, 6.24], [3.97, 2.34, 3.31], [5.96, 3.91, 4.61], [2.1, 6.99, 4.01], [8.22, 8.85, 8.99], [7.49, 6.9, 10.69], [9.23, 7.56, 1.87], [2.85, 1.31, 0.71], [8.75, 9.81, 5.68], [5.92, 9.36, 10.63], [8.07, 0.48, 9.94], [0.19, 5.26, 5.07], [1.72, 4.17, 3.15], [7.6, 10.6, 1.93], [0.65, 3.17, 0.02], [1.93, 2.32, 5.33], [10.11, 10.41, 2.82], [0.89, 8.41, 1.79]]}}, "density": {"method": "The volume that VASP's r²SCAN gave after the learned potential's quench.", "known_error": "Against 31 measured amorphous metals it was 3% high on average, and its root-mean-square error in a change was 9%.", "g_per_cm3": 15.8}, "resistivity": {"method": "Calculated by the Kubo–Greenwood formula, in r²SCAN without spin, by our plane-wave PAW DFT code, at 500 eV on a shifted 3×3×3 mesh. The formula's delta function is broadened to a half-width of 0.1 eV at 1/e of its height. The conductivity is averaged over the axes. The structure is VASP's relaxed one, with no thermal motion, so the temperature enters only by the Fermi function. Spin–orbit coupling, localisation beyond the cell, and a real sample's impurities, voids and surfaces are left out.", "known_error": "It narrowly missed our bar on 93 measured amorphous metals with under 40% of Mn, Fe and Co. It was about 10% low on average, and the root-mean-square error of the logarithm was 26% (32% among films), against 53% for one constant. By a split made afterwards, the 71 that are based on transition metals give 21% against 28%, with 83% of clearly different pairs in the right order, where our bar is 85%. All ten that measure over 300 µΩ cm came out at 0.4 to 0.7 of that. Only one of the 93 held nitrogen, and none was a boride or phosphide of an early transition metal.", "at_300_k_microohm_cm": 169.0, "at_other_broadenings_microohm_cm": {"0.05 eV": 169.0, "0.2 eV": 169.0, "0.4 eV": 163.0}, "notes_on_the_results": {"cautions": ["Among the checked alloys that were calculated at 100 to 200 µΩ cm, one constant did as well as this method (22%), so a small difference from another such alloy may not be real."]}}, "density_of_states": {"method": "Our sums over the same levels, in r²SCAN without spin, by our plane-wave PAW DFT code, each broadened by exp(−x²/s²) with s = 0.15 eV, and counting both spins.", "known_error": "It wasn't checked against measurements. A measured Sommerfeld coefficient is larger than the bare one, by the electrons' coupling to vibrations and spins.", "at_the_fermi_level_per_ev_and_atom": 0.44}, "run_times": ["r²SCAN ground state and Kubo–Greenwood sums in our DFT code (98 atoms): 170 s on 16 vCPUs (AMD EPYC)."]}